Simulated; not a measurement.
{"formula": "K2NaIrCl6", "space_group": "I4/m", "property": "effective masses", "method": {"name": "r²SCAN+rVV10 without spin–orbit coupling or phonons, as the bare bands' conductivity masses, averaged over each edge's carriers at 300 K", "program": "The DFT code and BoltzTraP2 26.3.1"}, "notes": ["A carrier's mass is the harmonic mean over directions.", "The distance to the next band is the least at one k-point, among the states within 0.1 eV of the edge.", "Spin–orbit coupling on its heavy atoms can change the masses markedly.", "Coordinates of k are in the reciprocal axes of the conventional cell.", "The remaining notes are on the crystal's structure and ground state.", "In our tests on compounds of Rh, Ir, Pd, Pt or Au with oxygen or a halogen, the gap in r²SCAN+rVV10 was typically 30 to 50% narrower than HSE06's, which may itself be too wide.", "With spin–orbit coupling a gap in r²SCAN+rVV10 is usually too narrow, so it needn't be nearer the real one than the gap without."], "caution": "Some of these results are doubtful; see the notes after them.", "values": {"electron_mass_mₑ": 1.1, "electron_masses_by_direction_mₑ": {"in the ab plane": 1.4, "along c": 0.78}, "electron_density_of_states_mass_mₑ": 1.1, "effective_density_of_conduction_states_at_300_K_per_cm3": 2.9e+19, "conduction_bottom_at": "zone-boundary point k = (0, 0, 1)", "distance_to_the_next_conduction_band_eV": 0.57, "hole_mass_mₑ": 3.9, "hole_masses_by_direction_mₑ": {"in the ab plane": 3.3, "along c": 5.8}, "hole_density_of_states_mass_mₑ": 9.0, "effective_density_of_valence_states_at_300_K_per_cm3": 6.8e+20, "valence_top_at": "zone-boundary point k = (0.5, 0.5, 0.5)", "distance_to_the_next_valence_band_eV": 0.0}, "structure": {"cell": {"a": 6.915, "c": 10.225}, "sites": [["K", "4d", 0, 0.5, 0.25], ["Na", "2a", 0, 0, 0], ["Ir", "2b", 0, 0, 0.5], ["Cl", "4e", 0, 0, 0.2693], ["Cl", "8h", 0.2088, 0.3245, 0]], "relaxed_in": "r²SCAN+rVV10", "starting_structure": "a calculated one from the Open Quantum Materials Database"}, "ground_state": {"method": "r²SCAN+rVV10", "program": "dft", "energy_above_hull_meV_per_atom": 17, "magnetic_order": "none"}, "notes_on_the_results": {"on_the_method": {"known_error": "We have no test on bands as narrow as its holes', whose masses depend strongly on the functional, and whose real carriers often hop as small polarons."}}, "run_times": {"this_property": ["r²SCAN+rVV10 single point with band energies (10 atoms, 4×4×4 k-mesh, bands at 34 k-points): 8 s on 4 vCPUs (Intel Xeon).", "r²SCAN+rVV10 single point with band energies, 4 runs (10 atoms, 4×4×4 k-mesh): from 8 s (bands at 225 k-points) to 14 s (bands at 320 k-points) on 16 vCPUs (Intel Xeon), summing to 42 s.", "BoltzTraP2, band interpolation and Boltzmann transport (10 atoms, 4 bands, 499 irreducible k-points): 5 s on 4 vCPUs (Intel Xeon).", "Together these used 12 vCPU-minutes."]}}